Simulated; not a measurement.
{"formula": "Ca2MnGaO5", "space_group": "Ima2", "property": "surface energy and work function", "of": {"face": "(0 1 0)", "termination": "half a plane of O, with O at 0.69 Å beneath it as cut"}, "method": {"name": "r²SCAN on a slab", "program": "dft", "known_error": "In our r²SCAN tests on four faces of Fe and Ni, work functions were 0.25 to 1.0 eV too low, and Fe's mean surface energy matched measurement; other magnets' are untested."}, "notes": ["The slab was started in the crystal's magnetic order, and no other was tried at the face.", "The surface stress is rough: in our test on one face of a metal, it went from 0.8 to 1.9 N/m with the mesh and the thickness.", "The moments are sizes, for each element's outermost atoms, however deep those lie. Each is within a sphere whose radius is about 0.4 of its atom's shortest bond, so a change in that bond at the face changes the value by that alone.", "The cut leaves half of one plane on each side, and a face that ends in a whole plane can have very different values.", "The cut breaks 15.2 Ca–O (2.30 to 2.55 Å), 5.1 Mn–O (1.94 Å) and 2.5 Ga–O (1.89 Å) bonds per nm², for the two new faces together.", "The slab's atoms weren't shaken in DFT, so any distortion that orders the orbitals at the face may have been missed. In our tests with a U on six faces whose ions have a choice of orbitals, shaking lowered two surface energies, by 12 and 23%.", "The slab is bare and stoichiometric. A learned potential (PET-OMat) chose its cut and starting positions, from which r²SCAN relaxed it. A reconstruction may have been missed, and no other thickness was tried.", "The remaining notes are on the crystal's structure and ground state.", "Without a U, r²SCAN can turn an insulating oxide or halide with moments into a metal.", "r²SCAN can give a metal moments that are too large, or that the real one lacks, and can choose the wrong order."], "caution": "Some of these results are doubtful; see the notes after them.", "structure": {"cell": {"a": 14.921, "b": 5.546, "c": 5.308}, "sites": [["Ca", "8c", 0.1087, 0.0273, 0], ["Mn", "4a", 0, 0, 0.4887], ["Ga", "4b", 0.25, 0.5681, 0.0325], ["O", "4b", 0.25, 0.6219, 0.3859], ["O", "8c", 0.0129, 0.746, 0.2401], ["O", "8c", 0.1432, 0.0703, 0.4537]], "relaxed_in": "r²SCAN", "starting_structure": "a calculated one from the Materials Project", "slab": {"atoms": 72, "thickness_A": 11.1, "surface_cell": {"a": 5.31, "b": 14.92, "gamma": 90.0}}}, "values": {"surface_energy_J_per_m2": 1.2, "work_function_eV": null, "tensile_surface_stress_averaged_over_directions_N_per_m": 0.7, "outer_atoms_move_out_from_slab_middle_A": {"O": -0.35}, "moment_within_spheres_of_topmost_atoms_μB": {"Mn": 3.02}, "their_moment_within_spheres_in_the_crystal_μB": {"Mn": 3.29}}, "ground_state": {"method": "r²SCAN", "program": "dft", "energy_above_hull_meV_per_atom": 0, "magnetic_order": "ferromagnetic", "kind_of_order_is_decided_in_this_method": false}, "notes_on_the_results": {"notes": ["The crystal has next to no gap, but the slab has one of 0.31 eV, and its Fermi level is taken at the middle of that. So its levels are unreliable, and aren't given as values.", "In r²SCAN+U (U = 1.7 eV on Mn) the crystal is a metal. Here it's relaxed and cut without the U, which our slabs keep only for closed shells, or for magnets with a clear gap. The slab's d or f electrons may still have settled in other orbitals than the crystal's, which isn't checked directly.", "The remaining notes are on the crystal's structure and ground state.", "The magnetic order is undecided, since the lowest states are too close to rank with confidence."]}, "run_times": {"this_property": ["The learned potential PET-OMat, first guess at the structure, which DFT may not use (18 atoms): 19 s on 4 vCPUs (AMD EPYC).", "The learned potential PET-OMat, screening and relaxations of candidate slabs, 3 runs (at most 96 atoms): from 2.7 min (1 face) to 5.2 min (12 faces) on 16 vCPUs (AMD EPYC), summing to 11 min.", "r²SCAN relaxation in a fixed cell, 6 runs (spin-polarised, cell with vacuum): from 2.6 min (36 atoms, 49 k-points, 7 steps) to 5.6 min (72 atoms, 20 k-points, 6 steps) on 16 vCPUs (AMD EPYC), summing to 22 min.", "r²SCAN single point, 11 runs (spin-polarised): from 1.8 min (18 atoms, 1,056 k-points) to 6.1 min (72 atoms, 42 k-points, cell with vacuum) on 16 vCPUs (AMD EPYC), summing to 41 min.", "r²SCAN single point with band energies (72 atoms, 44 k-points, bands at 18 k-points, spin-polarised, cell with vacuum): 6.8 min on 16 vCPUs (AMD EPYC).", "Together these used 22 vCPU-hours.", "These runs were for 6 cuts of its faces together."]}}